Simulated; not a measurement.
{"formula": "NiCl2", "space_group": "R-3m", "property": "the electronic and static permittivities, Born charges and optical vibrations at Γ", "method": {"name": "the dielectric response, starting from the crystal as relaxed in RPBE", "program": "our DFT code", "run_in": "RPBE", "as_run": ["Our DFT code calculated the response to a field and the vibrations at Γ by perturbation theory in RPBE, for the relaxed crystal, in its magnetic order."], "by_quantity": ["birefringence: RPBE, of the electrons alone, at long wavelengths; in size", "refractive index: RPBE, of the electrons alone, at long wavelengths"], "in_general": "Perturbation theory gives the electronic permittivity and, except in most magnets, the Born charges. Where it can't take the ground state's functional, another stands in. Harmonic vibrations give the ions' part. Against measurements, r²SCAN's electronic permittivity was typically 5% off (HSE06's 2%), at worst 31% high or 66% low, and the top frequency 3%. Across 120 crystals, r²SCAN's static permittivity was typically 4% off below 20, and 21% above. Our DFT code gives the electrons' response and force constants. A repeat uses VASP. Our own scripts take slopes where runs give only forces or Berry phases, impose symmetry and sum rules, find the modes, and apply Gonze and Lee's formulas."}, "notes": ["Our DFT code calculated the response to a field and the vibrations at Γ by perturbation theory in RPBE, for the relaxed crystal, in its magnetic order."], "caution": "Some of these results are doubtful; see the notes after them.", "structure": {"cell": {"a": 3.556, "c": 21.584}, "sites": [["Ni", "3a", 0, 0, 0], ["Cl", "6c", 0, 0, 0.2722]], "relaxed_in": "RPBE", "starting_structure": "a measured one from the Crystallography Open Database"}, "values": {"electronic_permittivity": 3.75, "static_permittivity": 5.6, "refractive_index": 1.935, "birefringence": 0.609, "lowest_optical_vibration_at_Γ_in_cm⁻¹": 148, "highest_vibration_at_Γ_without_the_longitudinal_shift_in_cm⁻¹": 245, "highest_vibration_at_Γ_with_the_longitudinal_shift_in_cm⁻¹": 252}, "notes_on_the_results": {"notes": ["Electronic permittivity ε∞, with the ions held: 4.48 in the plane of a and b and 2.27 along c, with a mean of 3.75. Well below the gap and above the vibrations, the mean gives a refractive index of 1.935, and the birefringence is 0.609, with the lower index for a field along c.", "Born charges in e, as means over directions: Ni +1.68 (principal values +0.63, +2.21 and +2.21), Cl −0.84 (principal values −1.10, −1.10 and −0.32).", "Static permittivity, with the ions free and the cell held: 7.15 in the plane of a and b and 2.40 along c, with a mean of 5.56. Of the 1.82 that the ions add to the mean, 1.78 comes from the vibration at 189 cm⁻¹ (kinetic energy 55% Ni and 45% Cl). The polar vibrations' mean frequency, weighted by what each adds and taken over inverse squares, is 190 cm⁻¹.", "Optical vibrations at Γ, without the longitudinal shift, in cm⁻¹: 148 (×2), 189* (×2), 235, 245*. Those marked * are infrared-active. The lowest one's kinetic energy is 100% Cl, and the highest one's 55% Ni and 45% Cl. With the field that a long polar wave brings, the highest frequency in any direction is 252 cm⁻¹."], "on_the_method": {"caveats": ["Its layers, chains or molecules are all but unbound in this functional, so its volume probably depends on where the relaxation stopped."]}}, "run_times": {"this_calculation": ["Our DFT code, RPBE DFPT Γ-point phonons, permittivity and Born charges with their ground state (3 atoms, 242 k-points, 1,936-point k-mesh for the field's response in a reduced basis, spin-polarised): 2.0 min on 16 vCPUs (AMD EPYC)."]}}